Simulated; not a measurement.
{"formula": "GeSe", "space_group": "R-3m", "property": "relaxed structure and formation energy", "method": {"name": "r²SCAN+rVV10", "program": "dft", "known_error": "On layered crystals in our tests, it missed measured formation enthalpies by 0.08 eV per atom and volumes by 1.9% on average. Its competing phases and elements may have used one too. Put on one zero, their energies agreed within 0.13 meV per atom in nine of ten, but about one magnetic run in fifty ended in another state."}, "notes": ["The hull is built from a list of measured and predicted phases of these elements, in the same method. Most of those were relaxed by a learned potential and then loosely by DFT, which in a few left the potential's cell as it was.", "The formation energy is relative to diamond Ge and trigonal Se."], "caution": "Some of these results are doubtful; see the notes after them.", "values": {"formation_energy_eV_per_atom": -0.241, "energy_above_hull_meV_per_atom": 0, "cohesive_energy_eV_per_atom": 3.62, "band_gap_eV": 0.1, "gap_is_direct": false, "least_direct_gap_eV": 0.28, "density_g_per_cm3": 5.3, "volume_Å3_per_atom": 23.73, "magnetic_order": "none", "dimensions_of_bonding": 2, "is_polar": false, "nearest_neighbours_Å": {"Ge–Se": 2.55}, "neighbours": {"Ge": "3 Se at 2.55 Å and 3 Ge at 2.90 Å", "Se": "3 Ge at 2.55 Å"}, "lowest_mixture_of_other_formulas": [{"formula": "GeSe2", "space_group": "I-42d", "share_of_atoms": 0.75, "formation_energy_eV_per_atom": -0.301, "structure_is_from": "the Materials Project"}, {"formula": "Ge", "share_of_atoms": 0.25}], "energy_above_that_mixture_meV_per_atom": -15}, "measured": ["Measured on GeSe (orthorhombic distorted rocksalt, Pnma): band gap 1.1 eV.", "Measured on GeSe (orthorhombic): band gap 1.2 eV (approximate value).", "Measured on GeSe (Pnma): cohesive energy 642 kJ/mol (heats of formation).", "Measured on GeSe (Pnma): cohesive energy 642 kJ/mol, or 3.33 eV per atom (heats of formation).", "Measured on GeSe (Pnma): density 5.6 g/cm³.", "Measured on GeSe (orthorhombic, Pnma): density 5.52 g/cm³.", "Measured on GeSe (Pnma): formation enthalpy -50.3 kJ/mol, or -0.26066 eV/atom (298.15 K).", "Measured on GeSe (Pnma): formation enthalpy -50.3 kJ/mol (298.15 K).", "Measured on GeSe (Pnma): formation enthalpy -50.3 kJ/mol (298.15 K, fluorine combustion calorimetry).", "Measured on GeSe (Pnma): smallest direct gap 1.15 eV (single crystal, room-temperature absorption).", "Measured on GeSe (Pnma): volume 22.57 Å³/atom (diffraction).", "Measured on GeSe (Pnma): volume 22.91 Å³/atom (diffraction)."], "structure": {"cell": {"a": 3.757, "c": 23.292}, "sites": [["Ge", "6c", 0, 0, 0.1252], ["Se", "6c", 0, 0, 0.4012]], "relaxed_in": "r²SCAN+rVV10", "before_relaxation": {"source": "a calculated one from the Alexandria database", "space_group": "R-3m", "cell": {"a": 3.804, "c": 26.104}, "sites": [["Ge", "6c", 0, 0, 0.1281], ["Se", "6c", 0, 0, 0.4096]]}}, "notes_on_the_results": {"notes": ["DFT reaches this structure both by itself and after a learned potential has taken the relaxation's first steps. No distortion of lower symmetry was looked for, except any that an order of spins or orbitals brings, so the crystal may be unstable against one.", "With a gap as narrow as this crystal's, r²SCAN+rVV10 can put the wrong valley lowest, as it does in Ge.", "Through its 3 Se, Ge shares corners with 6 Ge (Ge–Se–Ge 95°).", "The strongest bonds, judged by their lengths, form layers, and the shortest contact between those is Ge–Ge at 2.90 Å.", "Another structure of this formula, one from Alexandria in space group R-3m too, lies 1 meV per atom below the crystal, which counts as a tie, and has nearly the same volume.", "Another structure of this formula, a measured one (COD 1528768) in space group Pnma, lies 28 meV per atom above the crystal.", "No moments survive from a start with parallel spins.", "The band gap is indirect, from a point near k = (0.02, 0.01, 0) to the zone-boundary point k = (0, 0.5, 1). The least direct gap lies at Γ. Here k is in the reciprocal axes of the conventional cell.", "In r²SCAN+rVV10, a gap as narrow as this crystal's is often half the real one, or less."]}, "run_times": {"relaxation_and_ground_state": ["The learned potential PET-MAD, first guess at the structure, which DFT may not use (4 atoms): 14 s on 4 vCPUs (Intel Xeon).", "r²SCAN+rVV10 single point, 4 runs (4 atoms): from 5 s (196 k-points, spin-polarised, light settings) to 6 s (100 k-points, spin-polarised) on 4 vCPUs (AMD EPYC), summing to 22 s.", "r²SCAN+rVV10 relaxation, 4 runs (4 atoms): from 7 s (100 k-points, 6 steps) to 15 s (400 k-points, 7 steps) on 4 vCPUs (AMD EPYC), summing to 41 s.", "r²SCAN+rVV10 single point with band energies, 3 runs (4 atoms, 256 k-points): from 5 s (bands at 15 k-points) to 11 s (bands at 154 k-points) on 4 vCPUs (AMD EPYC), summing to 22 s.", "Together these used 6.6 vCPU-minutes."]}}